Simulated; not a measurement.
{"material": "LaAl₀.₅Lu₀.₅O₃/AgNbO₃ on BaTiO₃(001)", "family": "junctions of perovskite oxides", "design": {"substrate": "BaTiO3", "face": "001", "first": "LaAl0.5Lu0.5O3", "second": "AgNbO3"}, "junction": "LaAl₀.₅Lu₀.₅O₃/AgNbO₃ on BaTiO₃(001)", "structure": "perovskite", "substrate": "BaTiO₃", "face": "(001)", "method": {"program": "dft", "version": "0.2.0 for most permittivities and relaxations of superlattices", "settings": "PAW at 520 eV. Each layer is relaxed in r²SCAN as a strained bulk crystal. Its band edges are those of a dielectric-dependent hybrid, which is PBE0 with its share of exact exchange set once to the inverse of the layer's electronic permittivity in r²SCAN. r²SCAN adds the shifts from a finer k-mesh and from spin–orbit coupling. The potentials at the atoms of an r²SCAN superlattice line up the two layers, whose middles are held while the interfaces relax, and the barriers are the mean of its two interfaces'."}, "check_against_measurements": {"summary": "The barrier for holes was compared with five measured junctions (Schafranek et al., 2011; Treske et al., 2015; Baniecki et al., 2017; Kim et al., 2019; Hoffmann et al., 2026), which are too few for a verdict. Two of the five are photoemission values that their authors think 0.3 and 0.4 eV too small, and two more junctions were left out since laboratories disagree. Its mean error was 0.58 eV in a value, more than the measured values' mean size of 0.34 eV, and 0.43 eV in a change between two junctions, which beats predicting no change (0.73 eV) only through one of the five. Two barriers calculated as 1.1 eV were measured as 0.16 and 0.30 eV, and one calculated as −0.54 eV as 0.15 eV. HSE06, which hadn't been chosen beforehand, did better on the same five, with 0.37 eV in a value and 0.16 eV in a change. The barrier for electrons did worse than predicting no change, with a mean error of 1.2 eV on six junctions, whose values were derived from valence offsets and gaps, or from tunnelling fits that their authors call underestimates (Kim et al., 2017 and 2019; Cho et al., 2021). Alloys and the gaps are unchecked.", "properties": {"barrier for holes": {"bar": "missed, with too few cases, an error in a change of 0.43 eV, against a bar of 0.35 and 0.73 for predicting no change, and an error in a value of 0.58 eV, against a bar of 0.17", "least_change_taken_as_resolved": "0.75 eV"}}, "failed": {"barrier for electrons": "an error in a change of 0.83 eV, against a bar of 0.13 and 0.27 for predicting no change"}}, "warnings": "An alloy is one small ordered cell, the interfaces are undoped, and the atoms don't vibrate. Whether a layer could be grown, or would relax its strain, separate or take another structure, is untested. Each bulk layer keeps a centre of inversion, so a ferroelectric is calculated unpolarised. The superlattice's free planes can polarise. In five junctions with a titanate, barring their moves in the plane changed the r²SCAN line-up by up to 0.05 eV. Relaxed in the DFT code's r²SCAN, eleven alloys' lattice constants lay from 0.1% below to 0.8% above the interpolated ones, so an alloy's strains can be out by that much. Two B cations in equal amounts are in rock-salt order, whose gap may be far from a random alloy's. The layers share an AO plane at one interface and a BO₂ plane at the other, and the barriers are the mean of the two. Those planes leave no charge even where the cations' valences differ, so any electron gas is left out.", "definitions": "The barrier for electrons is the second layer's conduction edge less the first's, and that for holes is the first's valence edge less the second's. Of the four methods, the last is the result, and the only one that the check against measurements speaks of. The substrate only sets the lattice in the plane. Strain is positive under tension, against a lattice that in an alloy is interpolated linearly between calculated ones.", "barriers_from_the_first_layer_into_the_second_eV": {"r²SCAN": {"electrons": -3.152, "holes": -0.075}, "HSE06": {"electrons": -3.393, "holes": -0.183}, "dielectric-dependent hybrid": {"electrons": -3.598, "holes": -0.681}, "that hybrid with spin–orbit coupling": {"electrons": -3.593, "holes": -0.651}}, "calculated_alignment": "straddling (type I)", "layers": [{"material": "LaAl₀.₅Lu₀.₅O₃", "is_an_ordered_model_of_an_alloy": true, "strains_along_the_cell_vectors_in_the_plane_percent": [0.18, 0.18], "principal_strains_in_the_plane_percent": [0.18, 0.18], "strain_along_the_growth_percent": 0.33, "mean_bonds_A": {"Al–O": 1.934, "Lu–O": 2.18}, "warning": "The spin–orbit shift of a valence edge with Lu 4f in it is r²SCAN's, and is too large. In LaLuO₃ the DFT code gives 0.21 eV in r²SCAN, and 0.04 eV in the hybrid itself.", "mean_B_O_B_angles_degrees": {"in the plane": 153.1, "across the plane": 151.4}, "electronic_permittivity_r2scan": 4.41, "share_of_exact_exchange": 0.227, "orbitals_of_the_edges_r2scan": {"valence": {"O 2p": 0.801, "Lu 4f": 0.161, "La 5p": 0.017, "La 5d": 0.013}, "conduction": {"O 2s": 0.015, "O 2p": 0.058, "Lu 5d": 0.104, "La 5d": 0.313, "La 4f": 0.506}}, "gap_eV": {"r²SCAN": 4.75, "HSE06": 6.069, "dielectric-dependent hybrid": 6.605, "that hybrid with spin–orbit coupling": 6.482}, "structure_before_relaxing_A": {"symbols": ["O", "O", "O", "O", "O", "O", "O", "O", "O", "O", "O", "O", "Al", "Lu", "Lu", "Al", "La", "La", "La", "La"], "cell": [[5.649, 0.0, 0.0], [0.0, 5.649, 0.0], [0.0, 0.0, 7.965528]], "positions": [[1.271025, 1.553475, -0.199157], [4.095525, 1.271025, 0.199157], [1.553475, 4.377975, -0.199157], [4.377975, 4.095525, 0.199157], [0.282423, 0.0, 1.991382], [2.542077, 2.8245, 1.991382], [1.271025, 1.553475, 4.181921], [4.095525, 1.271025, 3.783607], [1.553475, 4.377975, 4.181921], [4.377975, 4.095525, 3.783607], [-0.282423, 0.0, 5.974146], [3.106923, 2.8245, 5.974146], [0.0, 0.0, 0.0], [2.8245, 2.8245, 0.0], [0.0, 0.0, 3.982764], [2.8245, 2.8245, 3.982764], [2.8245, 0.0, 1.991382], [0.0, 2.8245, 1.991382], [2.8245, 0.0, 5.974146], [0.0, 2.8245, 5.974146]]}, "structure_after_relaxing_A": {"symbols": ["O", "O", "O", "O", "O", "O", "O", "O", "O", "O", "O", "O", "Al", "Lu", "Lu", "Al", "La", "La", "La", "La"], "cell": [[5.649, 0.0, 0.0], [0.0, 5.649, 0.0], [0.077883, 0.0, 7.999968]], "positions": [[1.181597, 1.544556, 7.621845], [4.136604, 1.125622, 0.371623], [1.590279, 4.523378, 7.628345], [4.545286, 4.104444, 0.378123], [0.51159, 0.117745, 1.871495], [2.351852, 2.942245, 2.128489], [1.351046, 1.698878, 4.371607], [3.967155, 1.279944, 3.621861], [1.759728, 4.369056, 4.378107], [4.375837, 3.950122, 3.628361], [5.215293, -0.117745, 6.128473], [3.375031, 2.706755, 5.871479], [0.0, -0.0, -0.0], [2.8245, 2.8245, -0.0], [0.038941, -0.0, 3.999984], [2.863441, 2.8245, 3.999984], [2.895108, -0.184269, 2.01313], [-0.031667, 2.640231, 1.986854], [2.831775, 0.184269, 5.986838], [0.10955, 3.008769, 6.013114]]}}, {"material": "AgNbO₃", "is_an_ordered_model_of_an_alloy": false, "strains_along_the_cell_vectors_in_the_plane_percent": [1.69, 1.69], "principal_strains_in_the_plane_percent": [1.69, 1.69], "strain_along_the_growth_percent": -1.07, "mean_bonds_A": {"Nb–O": 2.004}, "mean_B_O_B_angles_degrees": {"in the plane": 164.8, "across the plane": 157.2}, "electronic_permittivity_r2scan": 7.07, "share_of_exact_exchange": 0.141, "orbitals_of_the_edges_r2scan": {"valence": {"O 2p": 0.602, "Ag 4d": 0.398}, "conduction": {"Nb 4d": 0.999}}, "gap_eV": {"r²SCAN": 1.523, "HSE06": 2.494, "dielectric-dependent hybrid": 2.326, "that hybrid with spin–orbit coupling": 2.238}, "structure_before_relaxing_A": {"symbols": ["O", "O", "O", "O", "O", "O", "O", "O", "O", "O", "O", "O", "Nb", "Nb", "Nb", "Nb", "Ag", "Ag", "Ag", "Ag"], "cell": [[5.649, 0.0, 0.0], [0.0, 5.649, 0.0], [0.0, 0.0, 7.777302]], "positions": [[1.271025, 1.553475, -0.194431], [4.095525, 1.271025, 0.194431], [1.553475, 4.377975, -0.194431], [4.377975, 4.095525, 0.194431], [0.282452, 0.0, 1.944326], [2.542048, 2.8245, 1.944326], [1.271025, 1.553475, 4.083083], [4.095525, 1.271025, 3.69422], [1.553475, 4.377975, 4.083083], [4.377975, 4.095525, 3.69422], [-0.282452, 0.0, 5.832977], [3.106952, 2.8245, 5.832977], [0.0, 0.0, 0.0], [2.8245, 2.8245, 0.0], [0.0, 0.0, 3.888651], [2.8245, 2.8245, 3.888651], [2.8245, 0.0, 1.944326], [0.0, 2.8245, 1.944326], [2.8245, 0.0, 5.832977], [0.0, 2.8245, 5.832977]]}, "structure_after_relaxing_A": {"symbols": ["O", "O", "O", "O", "O", "O", "O", "O", "O", "O", "O", "O", "Nb", "Nb", "Nb", "Nb", "Ag", "Ag", "Ag", "Ag"], "cell": [[5.649, 0.0, 0.0], [0.0, 5.649, 0.0], [0.0, 0.0, 7.77206]], "positions": [[1.409521, 1.415133, 7.504865], [4.234021, 1.409367, 0.267195], [1.414979, 4.239633, 7.504865], [4.239479, 4.233867, 0.267195], [0.390922, 0.000921, 1.943015], [2.433578, 2.825421, 1.943015], [1.409521, 1.415133, 4.153225], [4.234021, 1.409367, 3.618835], [1.414979, 4.239633, 4.153225], [4.239479, 4.233867, 3.618835], [5.258078, -0.000921, 5.829045], [3.215422, 2.823579, 5.829045], [0.0, 0.0, 0.0], [2.8245, 2.8245, 0.0], [0.0, 0.0, 3.88603], [2.8245, 2.8245, 3.88603], [2.845722, -0.000549, 1.943015], [-0.021222, 2.823951, 1.943015], [2.803278, 0.000549, 5.829045], [0.021222, 2.825049, 5.829045]]}}], "superlattice": {"thicknesses_A": {"AgNbO₃": 21.4, "LaAl₀.₅Lu₀.₅O₃": 26.0}, "atoms_held": [1, 3, 6, 8, 11, 14, 17, 20, 23, 26, 29, 31, 34, 36, 39, 42, 45, 48, 51, 53, 56, 59, 63, 66, 70, 73, 76, 79, 82, 85, 89, 92, 95, 98, 102, 105, 108, 111, 115, 118], "structure_before_relaxing_A": {"symbols": ["O", "O", "O", "O", "O", "O", "O", "O", "O", "O", "O", "O", "O", "O", "O", "O", "O", "O", "O", "O", "O", "O", "O", "O", "O", "O", "O", "O", "O", "O", "O", "O", "O", "Nb", "Nb", "Nb", "Nb", "Nb", "Nb", "Nb", "Nb", "Nb", "Nb", "Nb", "Ag", "Ag", "Ag", "Ag", "Ag", "Ag", "Ag", "Ag", "Ag", "Ag", "Ag", "O", "O", "O", "O", "O", "O", "O", "O", "O", "O", "O", "O", "O", "O", "O", "O", "O", "O", "O", "O", "O", "O", "O", "O", "O", "O", "O", "O", "O", "O", "O", "O", "O", "O", "O", "O", "O", "O", "O", "Al", "Al", "Al", "Lu", "Lu", "Lu", "Lu", "Lu", "Lu", "Lu", "Al", "Al", "Al", "La", "La", "La", "La", "La", "La", "La", "La", "La", "La", "La", "La", "La"], "cell": [[5.649, 0.0, 0.0], [0.0, 5.649, 0.0], [0.25312, 0.0, 47.373061]], "positions": [[1.662641, 1.415133, 47.105866], [1.409521, 1.415133, 7.504865], [1.409521, 1.415133, 15.276925], [4.234021, 1.409367, 8.039255], [4.234021, 1.409367, 15.811315], [1.668099, 4.239633, 47.105866], [1.414979, 4.239633, 7.504865], [1.414979, 4.239633, 15.276925], [4.239479, 4.233867, 8.039255], [4.239479, 4.233867, 15.811315], [0.390922, 0.000921, 1.943015], [0.390922, 0.000921, 9.715075], [0.390922, 0.000921, 17.487135], [2.433578, 2.825421, 1.943015], [2.433578, 2.825421, 9.715075], [2.433578, 2.825421, 17.487135], [1.409521, 1.415133, 4.153225], [1.409521, 1.415133, 11.925285], [1.409521, 1.415133, 19.697345], [4.234021, 1.409367, 3.618835], [4.234021, 1.409367, 11.390895], [4.234021, 1.409367, 19.162955], [1.414979, 4.239633, 4.153225], [1.414979, 4.239633, 11.925285], [1.414979, 4.239633, 19.697345], [4.239479, 4.233867, 3.618835], [4.239479, 4.233867, 11.390895], [4.239479, 4.233867, 19.162955], [5.258078, 5.648079, 5.829045], [5.258078, 5.648079, 13.601105], [3.215422, 2.823579, 5.829045], [3.215422, 2.823579, 13.601105], [3.215422, 2.823579, 21.373165], [-0.0, -0.0, -0.0], [5.649, -0.0, 7.77206], [5.649, -0.0, 15.54412], [2.8245, 2.8245, 7.77206], [2.8245, 2.8245, 15.54412], [5.649, -0.0, 3.88603], [5.649, -0.0, 11.65809], [5.649, -0.0, 19.43015], [2.8245, 2.8245, 3.88603], [2.8245, 2.8245, 11.65809], [2.8245, 2.8245, 19.43015], [2.845722, 5.648451, 1.943015], [2.845722, 5.648451, 9.715075], [2.845722, 5.648451, 17.487135], [5.627778, 2.823951, 1.943015], [5.627778, 2.823951, 9.715075], [5.627778, 2.823951, 17.487135], [2.803278, 0.000549, 5.829045], [2.803278, 0.000549, 13.601105], [5.670222, 2.825049, 5.829045], [5.670222, 2.825049, 13.601105], [5.670222, 2.825049, 21.373165], [1.123185, 1.544556, 22.995034], [1.201068, 1.544556, 30.995002], [1.278951, 1.544556, 38.99497], [4.156075, 1.125622, 23.74478], [4.233958, 1.125622, 31.744748], [4.311841, 1.125622, 39.744716], [4.136604, 1.125622, 0.371623], [1.531867, 4.523378, 23.001534], [1.60975, 4.523378, 31.001502], [1.687633, 4.523378, 39.00147], [4.564757, 4.104444, 23.75128], [4.64264, 4.104444, 31.751248], [4.720523, 4.104444, 39.751216], [4.545286, 4.104444, 0.378123], [0.531061, 0.117745, 25.244652], [0.608944, 0.117745, 33.24462], [0.686827, 0.117745, 41.244588], [2.371323, 2.942245, 25.501646], [2.449206, 2.942245, 33.501614], [2.527089, 2.942245, 41.501582], [1.370517, 1.698878, 27.744764], [1.4484, 1.698878, 35.744732], [1.526283, 1.698878, 43.7447], [3.986626, 1.279944, 26.995018], [4.064509, 1.279944, 34.994986], [4.142392, 1.279944, 42.994954], [1.779199, 4.369056, 27.751264], [1.857082, 4.369056, 35.751232], [1.934965, 4.369056, 43.7512], [4.395308, 3.950122, 27.001518], [4.473191, 3.950122, 35.001486], [4.551074, 3.950122, 43.001454], [5.156881, 5.531255, 21.501662], [5.234764, 5.531255, 29.50163], [5.312647, 5.531255, 37.501598], [5.39053, 5.531255, 45.501566], [3.394502, 2.706755, 29.244636], [3.472385, 2.706755, 37.244604], [3.550268, 2.706755, 45.244572], [5.668471, -0.0, 23.373157], [5.746354, -0.0, 31.373125], [5.824237, -0.0, 39.373093], [2.843971, 2.8245, 23.373157], [2.921854, 2.8245, 31.373125], [2.999737, 2.8245, 39.373093], [2.8245, 2.8245, -0.0], [5.707412, -0.0, 27.373141], [5.785295, -0.0, 35.373109], [5.863178, -0.0, 43.373077], [2.882912, 2.8245, 27.373141], [2.960795, 2.8245, 35.373109], [3.038678, 2.8245, 43.373077], [2.914579, 5.464731, 25.386287], [2.992462, 5.464731, 33.386255], [3.070345, 5.464731, 41.386223], [5.636804, 2.640231, 25.360011], [5.714687, 2.640231, 33.359979], [5.79257, 2.640231, 41.359947], [2.773363, 0.184269, 21.360027], [2.851246, 0.184269, 29.359995], [2.929129, 0.184269, 37.359963], [3.007012, 0.184269, 45.359931], [5.778021, 3.008769, 29.386271], [0.206904, 3.008769, 37.386239], [0.284787, 3.008769, 45.386207]]}, "structure_after_relaxing_A": {"symbols": ["O", "O", "O", "O", "O", "O", "O", "O", "O", "O", "O", "O", "O", "O", "O", "O", "O", "O", "O", "O", "O", "O", "O", "O", "O", "O", "O", "O", "O", "O", "O", "O", "O", "Nb", "Nb", "Nb", "Nb", "Nb", "Nb", "Nb", "Nb", "Nb", "Nb", "Nb", "Ag", "Ag", "Ag", "Ag", "Ag", "Ag", "Ag", "Ag", "Ag", "Ag", "Ag", "O", "O", "O", "O", "O", "O", "O", "O", "O", "O", "O", "O", "O", "O", "O", "O", "O", "O", "O", "O", "O", "O", "O", "O", "O", "O", "O", "O", "O", "O", "O", "O", "O", "O", "O", "O", "O", "O", "O", "Al", "Al", "Al", "Lu", "Lu", "Lu", "Lu", "Lu", "Lu", "Lu", "Al", "Al", "Al", "La", "La", "La", "La", "La", "La", "La", "La", "La", "La", "La", "La", "La"], "cell": [[5.649, 0.0, 0.0], [0.0, 5.649, 0.0], [0.25312, 0.0, 47.373061]], "positions": [[1.394797, 1.448498, 46.85346], [1.409521, 1.415133, 7.504865], [1.528489, 1.262802, 15.241665], [4.234021, 1.409367, 8.039255], [4.345798, 1.497334, 15.809704], [1.769558, 4.425162, 46.808361], [1.414979, 4.239633, 7.504865], [1.276763, 4.083716, 15.294564], [4.239479, 4.233867, 8.039255], [4.105829, 4.314577, 15.829299], [0.443941, 0.087348, 1.964625], [0.390922, 0.000921, 9.715075], [0.36874, 0.001626, 17.477596], [2.326883, 3.04277, 2.122401], [2.433578, 2.825421, 9.715075], [2.4036, 2.710632, 17.468566], [1.316861, 1.496666, 4.242388], [1.409521, 1.415133, 11.925285], [1.262648, 1.457823, 19.767328], [4.116895, 1.299797, 3.585266], [4.234021, 1.409367, 11.390895], [4.009503, 1.093741, 19.225771], [1.505072, 4.363594, 4.278672], [1.414979, 4.239633, 11.925285], [1.656406, 4.385755, 19.70031], [4.400226, 4.120742, 3.639153], [4.239479, 4.233867, 11.390895], [4.412821, 3.992201, 19.078721], [5.215772, 5.673413, 5.845704], [5.258078, 5.648079, 13.601105], [3.236103, 2.850584, 5.855055], [3.215422, 2.823579, 13.601105], [3.24542, 2.692778, 21.236487], [-0.020809, -0.052814, 0.092407], [5.649, 0.0, 7.77206], [5.615207, -0.23869, 15.559862], [2.8245, 2.8245, 7.77206], [2.837952, 2.580434, 15.517042], [5.676647, -0.206037, 3.955263], [5.649, 0.0, 11.65809], [5.611847, 0.11023, 19.468569], [2.79691, 2.606548, 3.913105], [2.8245, 2.8245, 11.65809], [2.870519, 2.962297, 19.363924], [2.866262, 5.493878, 1.988688], [2.845722, 5.648451, 9.715075], [2.769395, 5.587023, 17.42399], [5.596354, 2.667217, 1.981687], [5.627778, 2.823951, 9.715075], [5.672635, 2.728741, 17.473153], [2.822532, -0.025743, 5.894764], [2.803278, 0.000549, 13.601105], [5.641901, 2.789603, 5.884985], [5.670222, 2.825049, 13.601105], [5.675904, 2.943623, 21.643341], [1.185675, 1.480744, 23.031531], [1.201068, 1.544556, 30.995002], [1.279956, 1.539795, 38.984313], [4.161087, 1.109802, 23.655293], [4.233958, 1.125622, 31.744748], [4.311522, 1.116638, 39.724752], [3.97102, 0.92686, 0.164756], [1.609968, 4.593861, 23.155617], [1.60975, 4.523378, 31.001502], [1.689302, 4.514953, 38.98939], [4.532164, 4.180132, 23.798958], [4.64264, 4.104444, 31.751248], [4.720092, 4.095679, 39.731181], [4.688154, 3.872637, 0.164151], [0.506736, 0.158231, 25.280399], [0.608944, 0.117745, 33.24462], [0.687744, 0.101446, 41.19459], [2.388474, 2.921035, 25.502603], [2.449206, 2.942245, 33.501614], [2.534429, 2.919729, 41.468802], [1.382639, 1.704153, 27.760615], [1.4484, 1.698878, 35.744732], [1.537655, 1.655095, 43.67109], [3.996908, 1.293845, 27.009321], [4.064509, 1.279944, 34.994986], [4.155505, 1.264791, 42.959127], [1.790019, 4.377775, 27.739609], [1.857082, 4.369056, 35.751232], [1.921728, 4.33195, 43.673916], [4.408902, 3.953424, 27.001238], [4.473191, 3.950122, 35.001486], [4.55049, 3.925255, 42.972073], [5.271461, 5.448734, 21.341743], [5.23412, 5.532887, 29.510558], [5.312647, 5.531255, 37.501598], [5.383912, 5.496996, 45.398087], [3.399666, 2.719786, 29.250568], [3.472385, 2.706755, 37.244604], [3.533107, 2.673893, 45.224257], [5.70846, -0.007912, 23.437434], [5.746354, 0.0, 31.373125], [5.823363, -0.00748, 39.347849], [2.84208, 2.844066, 23.380436], [2.921854, 2.8245, 31.373125], [3.002315, 2.816931, 39.354383], [2.811256, 2.807553, 0.072341], [5.707869, 0.013677, 27.38759], [5.785295, 0.0, 35.373109], [5.873011, -0.028724, 43.292491], [2.894711, 2.828923, 27.377187], [2.960795, 2.8245, 35.373109], [3.03691, 2.804422, 43.336789], [2.914988, 5.480889, 25.397489], [2.992462, 5.464731, 33.386255], [3.069095, 5.451565, 41.348621], [5.645418, 2.663203, 25.333487], [5.714687, 2.640231, 33.359979], [5.801983, 2.624662, 41.321305], [2.770663, 0.189792, 21.533888], [2.85184, 0.18756, 29.361296], [2.929129, 0.184269, 37.359963], [3.01462, 0.181377, 45.269823], [5.779802, 3.012781, 29.381054], [0.206904, 3.008769, 37.386239], [0.258061, 2.974388, 45.286619]]}}, "run_times": ["r²SCAN relaxation of a strained layer in the DFT code, 4 runs (20 atoms): 48 to 107 s each on 16 vCPUs (Intel Xeon).", "r²SCAN bands and permittivity of a strained layer in the DFT code, 2 runs (20 atoms): 108 to 149 s each on 16 vCPUs (Intel Xeon).", "r²SCAN, HSE06, dielectric-dependent hybrid and spin–orbit levels of a strained layer in the DFT code, 2 runs (20 atoms): 168 to 275 s each on 16 vCPUs (Intel Xeon).", "r²SCAN relaxation of the superlattice (120 atoms): 421 s on 16 vCPUs (Intel Xeon)."]}